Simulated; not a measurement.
{"formula": "Sr4ZnRe2O12", "space_group": "R-3m", "property": "Seebeck coefficient against doping and temperature", "of": {"carriers": "electrons"}, "method": {"name": "Boltzmann equation at a constant relaxation time, on HSE06's bands with spin–orbit coupling, as our own script fitted them to its levels and r²SCAN's", "program": "The DFT code and BoltzTraP2 26.3.1", "known_error": "In our only tests with gaps over 1 eV in r²SCAN, on three oxides and TiCoSb, whose gaps reach 2.2 eV, it fell short of all 14 measured coefficients, typically by a third."}, "notes": ["BoltzTraP2 interpolated the bands from 104 k-points that symmetry leaves distinct, and misses further points near the edges by about 2 meV.", "Each mass is that of one parabolic band with as many electrons and the same conductivity or Seebeck coefficient.", "The values without an axis are for grains of all orientations side by side.", "While one sign of carrier conducts, the coefficient depends on how the relaxation time changes with energy, and not on its length. The second set of values has scattering in proportion to the density of states, which in doped crystals missed measurements by more, nearly always falling short, and sometimes had the wrong sign.", "Doping only moves the Fermi level in the static crystal's bands, which is crude at 10²¹ per cm³. Phonon drag and polarons are left out, and whether the crystal can be so doped or so heated isn't calculated.", "The remaining notes are on the crystal's structure and ground state.", "The gap of an oxide of Zn, Cd, In or tetravalent Sn in r²SCAN is often half the real one."], "caution": "Some of these results are doubtful; see the notes after them.", "structure": {"cell": {"a": 5.545, "c": 26.838}, "sites": [["Sr", "6c", 0, 0, 0.1318], ["Sr", "6c", 0, 0, 0.2922], ["Zn", "3a", 0, 0, 0], ["Re", "6c", 0, 0, 0.4213], ["O", "18h", 0.1582, 0.8418, 0.6227], ["O", "18h", 0.1622, 0.8378, 0.4566]], "relaxed_in": "r²SCAN", "starting_structure": "a calculated one from the Materials Cloud three-dimensional crystals database, as copied in the data set Massive Atomic Diversity"}, "values": {"net_doping_per_cm3": [1e+18, 1e+19, 1e+20, 1e+21], "seebeck_coefficient_microvolt_per_K": {"300 K": [-728, -530, -332, -140], "600 K": [-785, -587, -388, -190], "900 K": [-814, -616, -417, -218]}, "seebeck_coefficient_with_scattering_by_density_of_states_microvolt_per_K": {"300 K": [-682, -484, -288, -110], "600 K": [-758, -560, -362, -167], "900 K": [-798, -599, -401, -204]}, "seebeck_coefficient_by_axis_microvolt_per_K": {"a": {"300 K": [-727, -529, -332, -140], "600 K": [-786, -588, -390, -192], "900 K": [-816, -618, -420, -221]}, "c": {"300 K": [-730, -532, -334, -140], "600 K": [-781, -582, -384, -184], "900 K": [-804, -605, -407, -206]}}, "conductivity_over_relaxation_time_1e18_per_ohm_m_s": {"300 K": [0.013, 0.13, 1.3, 11], "600 K": [0.009, 0.09, 0.89, 8.1], "900 K": [0.0067, 0.067, 0.66, 6.1]}, "conductivity_over_relaxation_time_by_axis_1e18_per_ohm_m_s": {"a": {"300 K": [0.015, 0.15, 1.5, 13], "600 K": [0.011, 0.11, 1.1, 9.7], "900 K": [0.008, 0.08, 0.79, 7.4]}, "c": {"300 K": [0.008, 0.08, 0.79, 7.2], "600 K": [0.0056, 0.056, 0.55, 5.0], "900 K": [0.004, 0.04, 0.4, 3.6]}}, "fermi_level_above_the_conduction_band_bottom_eV": {"300 K": [-0.16, -0.1, -0.04, 0.04], "600 K": [-0.37, -0.25, -0.13, 0.0], "900 K": [-0.61, -0.43, -0.25, -0.06]}, "conductivity_mass_in_electron_masses": {"300 K": [2.2, 2.2, 2.2, 2.5], "600 K": [3.1, 3.1, 3.2, 3.5], "900 K": [4.2, 4.2, 4.3, 4.6]}, "seebeck_mass_in_electron_masses": {"300 K": [6.2, 6.1, 6.1, 5.6], "600 K": [4.8, 4.8, 4.8, 4.4], "900 K": [4.0, 4.0, 4.0, 3.7]}, "highest_power_factor_over_relaxation_time_1e10_W_per_m_K2_s": {"300 K": 24, "600 K": 29, "900 K": 29}, "doping_at_that_power_factor_per_cm3": {"300 K": 6e+20, "600 K": 1e+21, "900 K": 1e+21}, "seebeck_coefficient_at_that_power_factor_microvolt_per_K": {"300 K": -177, "600 K": -190, "900 K": -218}, "gap_of_these_bands_eV": 3.24}, "ground_state": {"method": "r²SCAN", "program": "dft", "energy_above_hull_meV_per_atom": 7, "magnetic_order": "none"}, "notes_on_the_results": {"notes": ["The bands are r²SCAN's, corrected by a fit to HSE06's own levels at 47 k-points. Near the edges the fit misses a point that is left out of it by about 10 meV, on average.", "The bands have a gap of 3.24 eV, against a gap of 2.27 eV in r²SCAN with spin–orbit coupling.", "Within 0.3 eV of their bottom, the conduction bands have minima at the zone-boundary point k = (0, 0, 1.5) (one valley), at a point near k = (0.43, 0, 1.14) (6 valleys), at Γ (one valley, 0.19 eV higher), at the zone-boundary point k = (0, 0, 1.5) (one valley, 0.19 eV higher) and further off at other points. Here k is in the reciprocal axes of the conventional cell. Near the valence band's top the fit misses one of HSE06's own levels by 47 meV. Valleys with a barrier of under 15 meV between them count as one.", "The highest power factor is sought among the dopings of 10¹⁷ to 10²¹ per cm³ that give the coefficient the carriers' own sign, and leave the Fermi level within 0.5 eV of the gap. At 600 and 900 K it is still rising at one of those limits."]}, "run_times": {"this_property": ["r²SCAN+SOC single point with band energies, 4 runs (19 atoms, 32 k-points): from 8 s (bands at 5 k-points) to 42 s (bands at 97 k-points) on 16 vCPUs (AMD EPYC), summing to 79 s.", "Gaussian-process model of a hybrid's correction to the bands, 4 runs: 1 to 2 s each on 4 vCPUs (AMD EPYC), summing to 6 s.", "HSE06+SOC single point with band energies, 4 runs (19 atoms, 25 k-points, light settings): from 67 s (bands at 9 k-points) to 3.9 min (bands at 12 k-points) on 32 vCPUs, summing to 8.0 min.", "BoltzTraP2, band interpolation and Boltzmann transport (19 atoms, 19 bands, 104 irreducible k-points): 5 s on 4 vCPUs (AMD EPYC).", "BoltzTraP2, band interpolation and search for valleys (19 atoms, 19 bands, 104 irreducible k-points): 3 s on 4 vCPUs (AMD EPYC).", "Together these used 4.6 vCPU-hours."]}}